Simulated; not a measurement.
{"series": "Guests making the same hops into vacancies of amorphous TaN, in which only the guest changes", "guest": "K", "host": "amorphous TaN", "what": "One K atom on a site of Ta, hopping into a vacancy of that site's element beside it. A real glass needn't diffuse by vacancies, which can close up, above all when it's warm.", "method": "Plane-wave PAW DFT in our DFT code, in neutral cells at the host's own lattice, with a Gaussian smearing of 0.1 eV and no vibrational terms. r²SCAN relaxed the atoms to about 0.025 eV/Å, and ran climbing-image elastic bands to 0.06, at the one k-point (¼, ¼, ¼) and without the program's default test that a top has only one unstable direction. Its energies are single points with a search for lower electronic states, on a shifted 2×2×2 mesh, with a smooth cutoff centred on 510 eV, and are extrapolated to no smearing. PBEsol and RPBE have the same structures, scaled to the host's volume in that functional, with no relaxation or search of their own, so a very low barrier can come out negative. They start from r²SCAN's state, or for a foreign guest from V to Ni afresh, with a moment on it.", "search": "The learned potential PET-MAD-S 1.6 tried 24 random vacancies, each with up to three of its nearest like atoms. 23 stayed open at both ends of a hop with a barrier, and each took its easiest such hop. r²SCAN ran 12 of them for the host's own atom, and these are among those that it confirmed. So they aren't a fair sample of all its sites, and probably favour that atom over a guest. A guest starts from that atom's band. The potential also relaxed three bowed paths for it, and r²SCAN ran the lowest that went another way, if that was about as low. Other neighbours' hops, and the vacancy's way back round the guest, weren't tried.", "definitions": "The substitution energy is that of exchanging a host atom for the guest, with both elements as reservoirs. It and the binding count from any lower state to which the host relaxed once its atom was put back (host_settled_by_eV). A vacancy's formation energy is against its own element too. The binding is positive where the guest makes the vacancy cheaper to form. The barrier is the path's top over its start. The activation over the host's own atom is the guest's barrier, less that atom's on the same hop and less the binding. An element's reference is its crystal, relaxed in each functional: body-centred cubic K; body-centred cubic Ta. A rate is (kT/h) exp(−barrier/kT), with that prefactor assumed, for a guest that is already at the start. It ignores the hop back, and so is no rate of diffusion. Neighbours lie within 0.45 Å of the sum of the two covalent radii. Charges and volumes are Bader's, and are null where the program warned of unstable basins at or beside the guest, and for Be, whose charges proved erratic. Moments are Hirshfeld's, and in a host that is otherwise no magnet a small one on the cell alone may be an artefact. atoms_near lists those within 3.6 Å of the guest, by their x, y and z from it in Å. band is at the one k-point, and gives each image's distance of the guest from its start in Å, and its energy in eV. Of the other bands, an unfinished one was usually stopped as too high, so its top is no saddle, and one to no well ends under 0.05 eV below its top. band's_warnings are the program's own codes. estimated_change_at_a_relaxed_volume_eV comes from the pressures and the bulk modulus, and isn't included in any value.", "lab_check": "This sort of host hasn't been checked. In metallic glasses, changes between guests in the main method's mean activation over the host's own atom missed those in measured activation energies of diffusion by 105% of their size.", "known_errors": "Sites differ, and one guest's barriers in one host scatter by a median 60% of their mean. A missed path leaves a barrier too high. Twice as many bowed paths from another seed moved 48 barriers by a mean of 0.000 eV (0.0% of their mean size). Going from the one k-point to the mesh moved 1309 barriers of voids and vacancies by a mean of 0.05 eV (5% of their mean size), and a 3×3×3 mesh then moved 16 voids' barriers by a mean of 0.02 eV (1% of their mean size). VASP's r²SCAN, on the same structures, differed from 23 barriers by a mean of 0.005 eV (0.5% of their mean size). The test of a top's order left 13 voids' barriers unchanged, 12 of them in metallic glasses. Three more, in trial cells of nitrides, gave no comparison, as the repeat found a lower start. No larger cell was tried.", "the_host": {"cells": "3 periodic cells with no surface, chosen from four or five for a low energy and no strong Bragg peak, though so small a cell can be partly ordered or demixed. Learned potentials quenched them from the melt (NEP89, under 1 GPa, at about 600 K/ps; PET-MAD-S 1.6 at about 300 K/ps), with springs to keep hot anions from pairing. The learned PET-MAD-S 1.6 annealed each briefly and kept whichever of 430 or more local disturbances, swaps of unlike atoms among them, lowered it, and r²SCAN relaxed it to about zero stress. Such a glass can still settle further, and a deposited film can be more porous, less pure or crystalline.", "atoms_in_a_cell": {"N": 56, "Ta": 56}, "in_r²SCAN_without_spin": {"density_g_cm3": 13.41, "one_cell's_rough_bulk_modulus_GPa": 250, "states_at_the_Fermi_level_per_eV_and_atom": 0.26, "mean_Bader_charges_e": {"N": -1.7, "Ta": 1.7}}}, "over_the_hops": {"on_Ta_sites": {"substitution_energy_eV": {"count": 4, "mean": {"r²SCAN": 3.33, "PBEsol": 3.55, "RPBE": 3.41}, "r²SCAN's_range": [2.71, 4.04], "r²SCAN's_standard_error": 0.33, "methods'_agreement_beyond_0.05_eV": {"on_each_member's_sign": {"agree": 4, "disagree": 0}, "on_each_pair's_order": {"agree": 6, "disagree": 0}}}, "activation_over_the_host's_own_atom_eV": {"count": 1, "mean": {"r²SCAN": -2.0, "PBEsol": -2.06, "RPBE": -1.89}, "methods'_agreement_beyond_0.05_eV": {"on_each_member's_sign": {"agree": 1, "disagree": 0}}}}}, "hops": [{"hop": 1, "cell": 1, "between_sites_of": "Ta", "no_barrier": "From both sites the guest relaxed to within 1 Å of one place, so it makes no hop between them.", "no_binding": "The guest's places with and without the vacancy are 2.0 Å apart, so the difference between two sites would count as binding.", "doubts": ["At the start, the guest lies over 1 Å from its place in the hop of the host's own atom."], "substitution_energy_eV": {"r²SCAN": 4.04, "PBEsol": 4.26, "RPBE": 4.14}, "barrier_of_the_host's_own_atom_eV": {"r²SCAN": 1.26, "PBEsol": 1.33, "RPBE": 1.25}, "vacancy's_formation_energy_with_no_guest_eV": {"r²SCAN": 1.42, "PBEsol": 1.67, "RPBE": 1.04}, "in_r²SCAN": {"with_no_vacancy": {"distance_from_the_site_Å": 0.1, "neighbours": {"N": {"count": 6, "shortest_Å": 2.31, "mean_Å": 2.47}, "Ta": {"count": 13, "shortest_Å": 2.89, "mean_Å": 3.36}}, "charge_e": 0.61, "volume_Å³": 12.4, "moment_μB": 0.0}, "at_the_start": {"neighbours": {"N": {"count": 6, "shortest_Å": 2.54, "mean_Å": 2.72}, "Ta": {"count": 12, "shortest_Å": 2.95, "mean_Å": 3.57}}, "charge_e": 0.74, "volume_Å³": 16.1, "moment_μB": 0.0}}}, {"hop": 2, "cell": 2, "between_sites_of": "Ta", "no_barrier": "From both sites the guest relaxed to within 1 Å of one place, so it makes no hop between them.", "no_binding": "The guest's places with and without the vacancy are 1.2 Å apart, so the difference between two sites might count as binding.", "doubts": ["At the start, the guest lies over 1 Å from its place in the hop of the host's own atom."], "substitution_energy_eV": {"r²SCAN": 3.74, "PBEsol": 3.98, "RPBE": 3.84}, "barrier_of_the_host's_own_atom_eV": {"r²SCAN": 1.63, "RPBE": 1.68}, "vacancy's_formation_energy_with_no_guest_eV": {"r²SCAN": 2.39, "PBEsol": 2.97, "RPBE": 1.88}, "in_r²SCAN": {"with_no_vacancy": {"distance_from_the_site_Å": 0.2, "neighbours": {"N": {"count": 6, "shortest_Å": 2.38, "mean_Å": 2.49}, "Ta": {"count": 12, "shortest_Å": 2.91, "mean_Å": 3.35}}, "charge_e": 0.66, "volume_Å³": 13.1, "moment_μB": 0.0}, "at_the_start": {"neighbours": {"N": {"count": 6, "shortest_Å": 2.36, "mean_Å": 2.7}, "Ta": {"count": 14, "shortest_Å": 3.13, "mean_Å": 3.74}}, "charge_e": 0.77, "volume_Å³": 16.0, "moment_μB": 0.0, "atoms_near": "N -1.86 1.17 0.87; N 2.56 -0.29 -0.63; N 0.53 2.16 -1.47; N 0.10 -1.99 -1.97; N -1.27 -2.16 1.29; N 1.57 0.94 2.25; Ta -0.75 -3.00 -0.52; N 1.86 -1.76 1.96; Ta 2.03 -1.53 -2.02; Ta 3.05 -0.11 1.35; Ta 2.38 1.51 -1.96; N -2.98 0.24 -1.75; Ta -1.34 3.07 1.02"}}}, {"hop": 3, "cell": 2, "between_sites_of": "Ta", "doubts": ["Some of these results are doubtful; see the notes after them."], "substitution_energy_eV": {"r²SCAN": 2.71, "PBEsol": 2.9, "RPBE": 2.73}, "activation_over_the_host's_own_atom_eV": {"r²SCAN": -2.0, "PBEsol": -2.06, "RPBE": -1.89}, "barrier_of_the_host's_own_atom_eV": {"r²SCAN": 1.21, "PBEsol": 1.28, "RPBE": 1.1}, "vacancy's_formation_energy_with_no_guest_eV": {"r²SCAN": 2.35, "PBEsol": 2.76, "RPBE": 1.87}, "in_r²SCAN": {"with_no_vacancy": {"distance_from_the_site_Å": 0.4, "neighbours": {"N": {"count": 8, "shortest_Å": 2.45, "mean_Å": 2.69}, "Ta": {"count": 11, "shortest_Å": 3.04, "mean_Å": 3.32}}, "charge_e": 0.68, "volume_Å³": 13.6, "moment_μB": 0.0}, "at_the_start": {"neighbours": {"N": {"count": 8, "shortest_Å": 2.41, "mean_Å": 2.73}, "Ta": {"count": 10, "shortest_Å": 3.03, "mean_Å": 3.39}}, "charge_e": 0.71, "volume_Å³": 14.4, "moment_μB": 0.0, "atoms_near": "N 0.52 1.91 -1.38; N -2.22 1.02 -0.31; N 0.25 -1.98 -1.55; N 0.39 -2.45 1.11; N -1.29 0.00 2.43; N 2.63 -0.55 -0.67; N 1.43 -0.66 2.56; Ta 1.79 -2.41 -0.40; Ta 2.76 0.15 1.38; Ta -1.10 -2.90 -0.21; N 1.74 1.97 1.81; Ta -1.22 2.70 -1.25; Ta -2.26 1.78 1.63; Ta 0.30 1.07 3.13; Ta 2.06 2.80 -0.29; Ta -3.54 -0.45 -0.06"}, "at_the_top": {"neighbours": {"N": {"count": 8, "shortest_Å": 2.4, "mean_Å": 2.73}, "Ta": {"count": 11, "shortest_Å": 3.03, "mean_Å": 3.46}}, "charge_e": 0.71, "volume_Å³": 14.3, "moment_μB": 0.0, "atoms_near": "N 0.53 1.90 -1.36; N -2.23 1.01 -0.30; N 0.25 -2.00 -1.52; N 0.34 -2.40 1.13; N -1.29 0.01 2.40; N 2.62 -0.56 -0.62; Ta 1.79 -2.43 -0.34; Ta 2.73 0.11 1.44; Ta -1.12 -2.90 -0.21; N 1.44 -0.70 2.68; N 1.73 1.95 1.83; Ta -1.21 2.69 -1.23; Ta -2.27 1.78 1.64; Ta 0.29 1.07 3.15; Ta 2.06 2.80 -0.26; Ta -3.55 -0.45 -0.04"}, "moving_most_across_the_top": "N, 5.5 Å from the guest", "at_the_end": {"neighbours": {"N": {"count": 6, "shortest_Å": 2.34, "mean_Å": 2.59}, "Ta": {"count": 12, "shortest_Å": 3.09, "mean_Å": 3.49}}, "charge_e": 0.7, "volume_Å³": 14.7, "moment_μB": 0.0}, "jump_Å": 2.29, "neighbours_left_behind": 9, "other_atoms_that_moved_over_1_Å": ["N 1.3"], "band": [[0.0, 0.0], [0.0, 0.05], [0.1, -0.01], [0.1, -0.29], [0.1, -0.3], [0.1, -0.37], [0.4, -0.36], [1.1, -0.16], [1.7, -0.29], [2.3, -0.49]], "other_bands'_tops_eV": ["0.18"], "moved_with_spin": false, "rise_in_the_cell's_pressure_from_start_to_top_GPa": -0.1, "estimated_change_at_a_relaxed_volume_eV": {"barrier": 0.01}}, "notes_on_the_results": {"doubts": ["The motion across the top is chiefly that of other atoms, so the barrier of the hopping atom's own step may differ.", "At the start, a host atom lies over 1 Å from its place in the hop of the host's own atom.", "At the end, a host atom lies over 1 Å from its place in the hop of the host's own atom."]}}, {"hop": 4, "cell": 3, "between_sites_of": "Ta", "no_barrier": "From both sites the guest relaxed to within 1 Å of one place, so it makes no hop between them.", "no_binding": "The guest's places with and without the vacancy are 2.2 Å apart, so the difference between two sites would count as binding.", "doubts": ["At the start, the guest lies over 1 Å from its place in the hop of the host's own atom."], "substitution_energy_eV": {"r²SCAN": 2.82, "PBEsol": 3.07, "RPBE": 2.94}, "barrier_of_the_host's_own_atom_eV": {"r²SCAN": 2.21, "PBEsol": 2.28, "RPBE": 2.02}, "vacancy's_formation_energy_with_no_guest_eV": {"PBEsol": 2.16, "RPBE": 1.32}, "in_r²SCAN": {"with_no_vacancy": {"distance_from_the_site_Å": 0.4, "neighbours": {"N": {"count": 8, "shortest_Å": 2.33, "mean_Å": 2.68}, "Ta": {"count": 13, "shortest_Å": 2.89, "mean_Å": 3.31}}, "charge_e": 0.63, "volume_Å³": 12.9, "moment_μB": 0.0}, "at_the_start": {"neighbours": {"N": {"count": 7, "shortest_Å": 2.53, "mean_Å": 2.68}, "Ta": {"count": 12, "shortest_Å": 3.1, "mean_Å": 3.53}}, "charge_e": 0.73, "volume_Å³": 14.9, "moment_μB": 0.0, "atoms_near": "N -1.82 -0.89 -1.51; N 0.30 1.37 2.18; N 2.34 1.28 -0.09; N -1.68 2.07 0.19; N -1.69 -1.12 1.85; N 0.00 1.96 -1.94; N 1.52 -1.39 -1.86; Ta -1.24 0.64 -2.76; Ta 2.30 0.84 1.95; Ta -0.12 -0.48 3.10; Ta 3.02 -0.69 -0.54; Ta -2.68 -1.70 0.09; N 2.71 -1.09 1.44; Ta -0.63 3.11 1.48"}}}], "run_times": ["r²SCAN relaxations and elastic bands in our DFT code, for a hop into a vacancy, 4 runs (111 atoms): 43 to 79 s each on one H200.", "searches for lower electronic states, and single points in r²SCAN, PBEsol and RPBE, in our DFT code, 5 runs (111 to 112 atoms): 43 to 142 s each on one H200.", "a search for paths on the learned potential PET-MAD-S 1.6, 4 runs (111 atoms): 39 to 726 s each on 4 vCPUs (AMD EPYC).", "r²SCAN relaxations and elastic bands in our DFT code, for a hop into a vacancy, 4 runs (111 atoms): 256 to 3,591 s each on 16 vCPUs (AMD EPYC, AMD EPYC 9755, Intel Xeon).", "searches for lower electronic states, and single points in r²SCAN, PBEsol and RPBE, in our DFT code, 8 runs (111 to 112 atoms): 1,936 to 4,440 s each on 16 vCPUs (AMD EPYC, AMD EPYC 9755, Intel Xeon, Intel Xeon Platinum 8488C).", "r²SCAN relaxations in our DFT code, of a guest on the host's site, 4 runs (112 atoms): 154 to 272 s each on 8 vCPUs (AMD EPYC).", "r²SCAN relaxation of an element's crystal in our DFT code, 2 runs (1 atoms): 8 to 11 s each on 8 vCPUs (AMD EPYC).", "PBEsol relaxation of an element's crystal in our DFT code, 2 runs (1 atoms): 7 to 8 s each on 8 vCPUs (AMD EPYC).", "RPBE relaxation of an element's crystal in our DFT code, 2 runs (1 atoms): 8 to 9 s each on 8 vCPUs (AMD EPYC).", "searches for lower electronic states, and single points in r²SCAN, PBEsol and RPBE, in our DFT code, 2 runs (112 atoms): 44 s each on one H100."]}